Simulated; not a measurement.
{"material": "amorphous SiO₂ on GaAs", "family": "amorphous insulators on silicon, germanium and other cubic channels", "design": {"channel": "GaAs", "host": "Si", "guest": null, "share": 0.3, "nitrogen": 0}, "what": "band alignment of amorphous SiO₂ and GaAs(001), as the mean of 10 stacks", "method": "A stack is periodic, with two abrupt interfaces on GaAs(001), and has no native oxide, interlayer, hydrogen or fixed charge. Both of the channel's faces end in Ga. The insulator has just enough extra anions to take the electrons of the faces' cut bonds. The insulator was melted and quenched between the faces by the learned potential PET-MAD, with every mass set to 25 u, under restraints that keep the channel whole, its back bonds free of anions, the anions apart and the film unpolarised. Then r²SCAN relaxed it for up to about eight steps at one k-point, with the channel's inner planes held, and lined up the two sides by the potentials at their atoms. The insulator's edges are medians over 6 cells of the glass alone, which PET-MAD quenched and r²SCAN relaxed. They are from PBE0 with 1/ε∞ of exact exchange, in one snapshot of PET-MAD's zero-point and 300 K vibrations. The channel's edges are HSE06's at r²SCAN's lattice, with the valence edge raised as spin–orbit coupling raises r²SCAN's. The code is our DFT code, but for the channel's lattice and spin–orbit shift and the glass's ε∞, which are VASP's. The optical permittivity is from r²SCAN in VASP.", "check_against_measurements": {"summary": "This method failed its check, against internal photoemission from one group on 12 channels and photoemission from seven groups on silicon. Between channels, a change in the insulator's conduction edge over the channel's valence edge was 0.68 eV off (root mean square), where 0.5 was allowed and predicting no change gives 0.70. A change of insulator was 0.69 eV off for electrons, against 0.64, and 0.87 for holes, against 0.92. Without silica, both were about twice as far off as predicting no change. Against internal photoemission, the conduction edges of insulators other than silica lay 0.5 eV too low on silicon, on average, and 0.5 eV too high on germanium. Barriers for holes were 0.7 eV too high on average, and Al₂O₃'s and HfO₂'s on silicon 0.9 to 2.3 eV too high. Nine of the alloy channels weren't compared, SiGe among them. The channel's gap, which the barrier for electrons subtracts, is unchecked, as are the density, the permittivity and the bonds.", "properties": {}}, "caveats": ["The potential feels no long-range field, and it sets where the ions near the interface end up, and so the interface's dipole. Melting eight pairs again in r²SCAN moved their mean barriers by up to 0.7 eV, and the standard errors leave that out.", "A stack has a gap if r²SCAN gives it over 0.3 eV at its one k-point. The others are averaged in, and the mean is unsound if they are the majority.", "By our own rule, a cell is partly crystallised if its cations' strongest Bragg peak is over half a perfect crystal's. Glassy ones have 0.15 to 0.4 of it, and some lie between.", "The hybrid's gaps of these glasses can miss those of real films by about 2 eV either way. Silica's is 9.9 eV against a measured 8.9 (Afanas'ev and Stesmans, 2000)."], "percent_of_stacks_with_a_gap": 100.0, "channel_gap_ev": 1.231, "values": {"electron_barrier_ev": 3.263, "hole_barrier_ev": 5.335, "insulator_gap_ev": 9.83, "density_g_cm3": 2.308, "optical_permittivity": 2.179}, "standard_errors_of_sampling": {"electron_barrier_ev": 0.326, "hole_barrier_ev": 0.316, "insulator_gap_ev": 0.192, "density_g_cm3": 0.033, "optical_permittivity": 0.02}, "standard_deviation_between_stacks_ev": 0.937, "with_the_glass_edges_from": {"r2scan": {"electron_barrier_ev": 2.06, "hole_barrier_ev": 2.847}, "hse06": {"electron_barrier_ev": 2.291, "hole_barrier_ev": 3.737}, "dielectric_dependent_pbe0_at_rest": {"electron_barrier_ev": 3.382, "hole_barrier_ev": 5.592}}, "partly_crystallised_but_counted_with_the_rest": {"stacks": "0 of 10", "cells_of_the_glass": "0 of 6"}, "definitions": "The barrier for holes is the channel's valence edge less the insulator's, and that for electrons is the insulator's conduction edge less the channel's. By our own rule, the glass's valence edge passes over one filled level for every 20 anions, which in oxides usually puts it 0.2 to 0.7 eV under the highest, and with nitrogen can put it further. Its conduction edge passes over up to as many empty levels that are spread over fewer than ten atoms.", "run_times": ["r²SCAN and HSE06 on the channel's crystal in our DFT code (8 atoms): 46 s on 16 vCPUs (Intel Xeon).", "melt, quench and vibrations of the glass with PET-MAD, 6 runs (117 atoms): 2,438 to 2,602 s each on 4 vCPUs (AMD EPYC).", "r²SCAN relaxation of the glass in our DFT code, 6 runs (117 atoms): 114 to 294 s each on 16 vCPUs (AMD EPYC, Intel Xeon).", "levels of the glass in our DFT code, once with HSE06 and twice with dielectric-dependent PBE0, 6 runs (117 atoms): 205 to 374 s each on 16 vCPUs (AMD EPYC, Intel Xeon).", "melt and quench of the insulator on the channel with PET-MAD, 10 runs (247 atoms): 552 to 1,464 s each on 16 vCPUs (AMD EPYC, Intel Xeon).", "r²SCAN relaxation of the stack in our DFT code, 10 runs (247 atoms): 171 to 508 s each on 16 vCPUs (AMD EPYC, Intel Xeon)."]}